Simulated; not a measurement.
{"formula": "TlCoVS3", "space_group": "P2_1/m", "property": "altermagnetism and spin splitting", "method": {"name": "r²SCAN", "program": "dft", "known_error": "Its classing of a given order agreed with a second analysis for all 137 antiferromagnets in our tests, so it is as sure as the calculated order and structure."}, "notes": ["In the calculated order, spins are opposed in all of the Co–Co pairs at 2.73 Å and in all of the Co–V pairs at 2.80 Å. The real crystal's pattern can be another.", "The values leave out spin–orbit coupling.", "The remaining notes are on the crystal's structure and ground state.", "r²SCAN's large moments can open a gap in a chalcogenide or pnictide of Fe, Co or Ni that is really a metal, as FeSe is, though a real gap may also be over twice as wide.", "r²SCAN can choose the wrong magnetic order, or give one to a crystal that really has none."], "structure": {"cell": {"a": 7.859, "b": 3.568, "c": 9.551, "beta": 112.79}, "sites": [["Tl", "2e", 0.0208, 0.25, 0.2314], ["Co", "2e", 0.4501, 0.25, 0.8825], ["V", "2e", 0.541, 0.25, 0.3409], ["S", "2e", 0.2464, 0.25, 0.6482], ["S", "2e", 0.3526, 0.25, 0.0769], ["S", "2e", 0.6538, 0.25, 0.6191]], "relaxed_in": "r²SCAN", "starting_structure": "a calculated one from the Alexandria database"}, "values": {"is_altermagnet": false, "largest_spin_moment_within_a_sphere_μB": 1.92}, "ground_state": {"method": "r²SCAN", "program": "dft", "energy_above_hull_meV_per_atom": 28, "magnetic_order": "antiferromagnetic"}, "notes_on_the_results": {"notes": ["It isn't an altermagnet, since a translation takes one spin's atoms to the other's, which makes the two spins' bands the same at every k-point. None of the orders that were searched is one."]}}